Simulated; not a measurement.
{"series": "addition to dangling bonds, as the crystal changes (reaction: SiHCl(g) → SiHCl*; face: (001)-2×1; cover of the other sites: H; site: the two atoms of one dimer)", "what_changes": "the crystal", "about": "These values are gathered from the members' own records, and the series may have further members that aren't given here. A pair of members is compared in the methods that have both. The methods disagree on it if two put it in opposite orders, each by more than any stated margin, and it's otherwise too close to tell if one is within that margin. Signs are counted likewise. A percentage is null where the mean size is within the margin. Agreement between methods doesn't show that they're right.", "quantities": [{"quantity": "the reaction energy, in eV", "methods_and_checks": [{"for": ["3C-SiC, at the two atoms of one dimer (bare Si and bare Si)"], "about": "Plane-wave PAW DFT on slabs in the DFT code, with no zero-point terms. A learned potential proposed the structures, r²SCAN+rVV10 converged them, and any other method is a single point on those. This sort of step missed our check against measurements. Against the measured activation energy of acetylene's sticking on Si(001), with zero-point terms added and the lowest of our mechanisms, r²SCAN+rVV10 was 0.50 eV too low (311% of its size). On the same structures the error was 0.48 eV (302%) in HSE06-D3(BJ), 0.41 eV (255%) in rev-vdW-DF2, 0.01 eV (6%) in RPBE. An apparent activation energy of sticking is only a rough measure of the saddle's energy from the gas. RPBE has no dispersion term, so can put a state that dispersion binds, as it does a large adsorbed molecule, far too high. The methods' agreement is therefore also counted without it."}, {"for": ["Si, at the two atoms of one dimer (bare Si and bare Si)"], "about": "Plane-wave PAW DFT on slabs in the DFT code, with no zero-point terms. A learned potential proposed the structures, r²SCAN+rVV10 converged them, and any other method is a single point on those. This sort of step missed our check against measurements. Against the measured activation energy of acetylene's sticking on Si(001), with zero-point terms added and the lowest of our mechanisms, r²SCAN+rVV10 was 0.50 eV too low (311% of its size). On the same structures the error was 0.48 eV (302%) in HSE06-D3(BJ), 0.41 eV (255%) in rev-vdW-DF2, 0.01 eV (6%) in RPBE. An apparent activation energy of sticking is only a rough measure of the saddle's energy from the gas. RPBE has no dispersion term, so can put a state that dispersion binds, as it does a large adsorbed molecule, far too high. The methods' agreement is therefore also counted without it. A value “on a cluster” is a hybrid's on the slab, corrected to the named method on a cluster that is cut from it, and so isn't independent of that hybrid's."}], "members": [{"member": "3C-SiC, at the two atoms of one dimer (bare Si and bare Si)", "note": "Its own record lists a doubt.", "r²SCAN+rVV10": -3.53, "HSE06-D3(BJ)": -3.67, "rev-vdW-DF2": -3.04, "RPBE": -2.52}, {"member": "Si, at the two atoms of one dimer (bare Si and bare Si)", "r²SCAN+rVV10": -3.39, "CCSD(T) on a cluster": -3.11, "HSE06-D3(BJ)": -3.37, "rev-vdW-DF2": -2.93, "RPBE": -2.53, "ωB97M-V on a cluster": -3.02}], "agreement": {"margin": 0.03, "all methods but RPBE and CCSD(T) on a cluster and ωB97M-V on a cluster": {"on_each_member's_sign": {"agree": 2, "disagree": 0}, "on_each_pair's_order": {"agree": 1, "disagree": 0}}, "all methods": {"on_each_member's_sign": {"agree": 2, "disagree": 0}, "on_each_pair's_order": {"agree": 0, "disagree": 0, "too_close_to_tell": 1}}, "HSE06-D3(BJ) against r²SCAN+rVV10": {"on_each_member's_sign": {"agree": 2, "disagree": 0}, "on_each_pair's_order": {"agree": 1, "disagree": 0}, "mean_difference": -0.06, "mean_absolute_difference_as_percent_of_the_mean_size": 2.3, "mean_absolute_difference_in_changes_between_members_as_percent_of_their_mean_size": 114.3}, "rev-vdW-DF2 against r²SCAN+rVV10": {"on_each_member's_sign": {"agree": 2, "disagree": 0}, "on_each_pair's_order": {"agree": 1, "disagree": 0}, "mean_difference": 0.475, "mean_absolute_difference_as_percent_of_the_mean_size": 13.7, "mean_absolute_difference_in_changes_between_members_as_percent_of_their_mean_size": 21.4}, "RPBE against r²SCAN+rVV10": {"on_each_member's_sign": {"agree": 2, "disagree": 0}, "on_each_pair's_order": {"agree": 0, "disagree": 0, "too_close_to_tell": 1}, "mean_difference": 0.935, "mean_absolute_difference_as_percent_of_the_mean_size": 27.0, "mean_absolute_difference_in_changes_between_members_as_percent_of_their_mean_size": 107.1}}}]}